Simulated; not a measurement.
{"material": "amorphous SiO₂/largely crystalline HfO₂ with an oxide layer of 50% B and 50% Ba, at 10.9×10¹⁴ cations/cm²", "family": "thinner and thicker dipole layers between amorphous silica and largely crystalline hafnia", "design": {"dopant": "B", "codopant": "Ba", "share": 50, "cations": 12}, "added_cations_1e14_per_cm2": {"B": 5.44, "Ba": 5.44}, "method": "Learned potentials made this structure. NEP89 quenched the two films, and PET-MAD relaxed them, and then, with every mass set to 25 u, melted the middle of the stack at 5000 K, held it at 3200 K for 4.5 ps, cooled it to 1400 K in 9 ps and then to 100 K, and relaxed it. r²SCAN at 500 eV (PAW, Γ point, dipole correction) then relaxed it for up to 12 steps, towards 0.12 eV/Å. Atoms tagged 0 stayed where the potentials put them, and those tagged 2 moved as one body. The undoped stacks' and crystalline oxides' values were calculated beforehand in the DFT code, with the same PAW files. A threshold shift is the vacuum step of a blank, which is the same stack with a layer of HfO₂, less this stack's. The blank's layer has as many cations as this one. What HSE06 adds to the blank is taken from a blank with eight. No cell was tested for whether bonds still join the silica to the hafnia.", "check_against_measurements": "At this dose the method failed its check. With La, Al and Y, mean shifts from the blank were 0.37 V off, where predicting no shift gives 0.29, though the three came out in the measured order. From the stack with no layer, which wasn't the check's zero, they were 0.20 V off. The measured values were interpolated or scaled from other doses, and the other elements and quantities are unchecked at this one. No measured shift was compared for B. No measured shift was compared for Ba.", "limits": "There is no silicon channel, gate metal or fixed charge, and the layer was put at the interface by hand. The potentials have no explicit long-range electrostatics. PET-MAD's energies favour large dipoles more than r²SCAN's do, so it probably exaggerates differences between layers. The slab's free faces can set its gap. The melt's height is fixed by an assumed volume for each oxide, which the added thickness mostly repeats.", "note": "This is one small glass. Its step scatters from glass to glass by 0.6 to 1.2 V, depending on the layer, so only the mean of many is a prediction. A state's shares are as the DFT code divides it among the atoms, and another division would give other shares.", "zero_of_the_shifts": "The blank only adds HfO₂ to HfO₂, which should shift nothing, yet its vacuum step lies 0.41 ± 0.05 V from that of the stack with no layer, for an unknown cause. So the zero of these shifts is unsure by about that much, and those from the blank were mostly more negative than the measured ones.", "threshold_shift_of_all_cells_V": {"mean": -1.171, "standard_error": 0.091, "cells": 126, "mean_from_the_stack_with_no_layer": -0.758}, "r2SCAN": {"vacuum_step_hafnia_less_silica_eV": -0.742, "slab_gap_eV": 4.311, "highest_filled_state_shares": {"O": 0.92, "Si": 0.02, "Hf": 0.0, "Ba": 0.03, "B": 0.02}, "lowest_empty_state_shares": {"O": 0.4, "Si": 0.0, "Hf": 0.6, "Ba": 0.0, "B": 0.0}, "threshold_shift_V": -1.387, "largest_force_left_eV_per_angstrom": 1.098, "dopants": {"B": {"effective_coordination_number": 2.86, "oxygen_bond_angstrom": 1.378, "share_of_its_oxygens_on_Si": 0.24, "share_of_its_oxygens_on_Hf": 0.41}, "Ba": {"effective_coordination_number": 6.23, "oxygen_bond_angstrom": 2.742, "share_of_its_oxygens_on_Si": 0.39, "share_of_its_oxygens_on_Hf": 0.42}}, "Si_O_Si_bridges": 44, "oxygens_on_one_Si": 8, "O_O_bonds": 0}, "structure_from_the_learned_potentials": {"cell_angstrom": [10.5, 10.5, 31.0], "elements": "O Si O O O O O O O O O O O Si Si Si O O Si Si O O O O Si Si O Si Si O Si O Si O O O O Si O Si Si O O O Si O O O O O Si O O O O O O O Si O Si O Si O O Si Si Si Si O O O O Hf O O O Hf O O O Hf O O Hf O O Hf Hf O O Hf O O O O Hf O O O O Hf Hf O Hf O Hf Hf O Hf O O O Hf O O Hf O O Hf O O O Hf Hf O Hf O O O O Hf Hf O O Hf O O O O O Hf O O Ba O O O B Ba Ba O O O O O O O O Ba B Ba O O B B B B O O Ba", "tags": "100110001110111100110010000011100110110001111101011010011110000111001100121121222111221122211111122121222221211212221121221121112212211221112221111111111111111111111111111", "positions_angstrom": [[7.548, 9.155, 12.32], [8.002, 7.991, 6.323], [7.133, 3.147, 7.694], [7.888, 6.566, 9.774], [1.22, 6.402, 11.016], [8.863, 3.274, 5.786], [6.727, 7.056, 5.936], [1.797, 2.548, 8.773], [9.754, 7.634, 12.422], [3.767, 5.387, 15.383], [4.664, 4.822, 13.052], [3.029, 1.208, 6.859], [9.984, 10.266, 12.288], [6.229, 10.089, 12.141], [8.977, 3.808, 13.105], [4.878, 5.813, 14.334], [7.755, 9.486, 5.661], [6.931, 1.698, 5.437], [4.626, 4.51, 11.48], [4.116, 8.695, 14.037], [6.109, 5.636, 8.069], [7.339, 0.576, 7.797], [0.605, 4.264, 9.89], [2.779, 5.827, 8.675], [5.842, 5.8, 6.482], [6.678, 1.872, 8.564], [9.803, 2.257, 8.242], [6.895, 0.259, 6.239], [4.575, 9.019, 9.84], [1.216, 6.433, 13.686], [0.266, 6.368, 12.365], [10.271, 7.116, 8.454], [10.006, 3.238, 6.923], [3.299, 8.986, 10.74], [5.12, 2.949, 11.39], [5.298, 10.439, 6.241], [5.661, 5.391, 10.636], [6.705, 2.509, 11.604], [10.113, 4.796, 7.369], [2.876, 5.554, 7.075], [8.895, 7.682, 9.112], [7.183, 2.145, 10.079], [7.456, 3.728, 12.388], [5.674, 10.05, 10.605], [9.11, 8.986, 11.825], [10.369, 0.269, 17.005], [8.03, 8.326, 7.908], [3.094, 4.53, 10.919], [1.516, 6.285, 6.49], [4.916, 9.799, 13.103], [0.048, 1.29, 12.224], [4.183, 9.732, 8.407], [6.653, 1.13, 12.452], [0.881, 2.665, 6.274], [4.234, 6.1, 6.351], [9.184, 8.829, 10.206], [1.264, 7.575, 15.794], [4.856, 7.309, 13.704], [1.915, 5.294, 10.049], [3.01, 3.944, 6.881], [10.464, 6.344, 7.03], [6.355, 4.455, 5.667], [4.367, 0.51, 7.444], [9.897, 4.98, 12.38], [0.304, 1.583, 10.6], [6.289, 6.347, 9.502], [2.219, 2.569, 7.193], [7.271, 3.165, 6.081], [0.352, 2.701, 9.458], [5.448, 7.705, 9.506], [9.401, 7.14, 6.024], [5.075, 1.674, 8.347], [9.024, 1.682, 19.938], [9.134, 10.036, 25.135], [8.587, 9.686, 19.012], [0.346, 9.875, 21.372], [5.633, 8.572, 23.742], [7.357, 3.198, 20.328], [2.134, 0.795, 23.555], [2.134, 3.321, 23.743], [7.384, 0.829, 25.511], [7.342, 8.436, 20.082], [6.99, 0.957, 17.076], [1.637, 4.176, 20.945], [7.383, 7.454, 24.031], [3.882, 6.08, 25.503], [5.639, 9.656, 19.77], [3.854, 3.221, 20.392], [2.134, 10.038, 25.136], [3.885, 8.888, 25.563], [9.132, 0.79, 23.552], [5.62, 0.501, 21.418], [7.475, 9.886, 21.532], [5.498, 1.887, 19.967], [2.236, 1.825, 19.815], [7.391, 7.25, 21.877], [8.738, 0.9, 18.053], [3.884, 0.83, 25.506], [2.134, 8.57, 23.744], [8.166, 6.925, 16.195], [5.634, 6.046, 23.55], [2.217, 5.959, 21.5], [3.884, 2.205, 24.036], [9.134, 3.316, 23.747], [5.634, 4.789, 25.132], [7.381, 3.64, 25.561], [3.882, 7.456, 24.033], [0.4, 3.004, 19.927], [7.383, 8.888, 25.558], [3.998, 8.455, 19.964], [3.847, 1.888, 21.942], [0.385, 3.637, 25.561], [7.377, 4.719, 21.709], [5.635, 10.039, 25.135], [9.135, 8.567, 23.743], [0.381, 6.078, 25.511], [9.24, 0.44, 21.532], [2.529, 6.497, 19.474], [9.137, 6.039, 23.55], [2.127, 0.364, 21.278], [2.128, 6.044, 23.553], [3.884, 3.639, 25.561], [3.872, 7.258, 21.778], [9.041, 5.964, 21.334], [0.383, 7.45, 24.037], [3.128, 4.282, 18.734], [5.666, 5.821, 21.428], [4.388, 9.188, 15.59], [0.384, 8.887, 25.563], [7.383, 6.081, 25.503], [4.154, 8.434, 17.823], [2.133, 4.788, 25.134], [7.382, 2.202, 24.037], [0.381, 6.787, 21.818], [5.665, 4.334, 19.956], [0.384, 2.202, 24.035], [5.634, 3.322, 23.741], [3.911, 9.867, 21.586], [5.723, 7.084, 19.827], [0.322, 1.958, 21.787], [5.636, 0.796, 23.554], [9.134, 4.787, 25.135], [0.382, 0.827, 25.507], [7.327, 1.941, 21.911], [1.861, 3.69, 14.655], [7.554, 2.941, 18.159], [0.878, 5.022, 18.472], [9.262, 3.903, 14.659], [6.56, 2.244, 17.387], [0.454, 8.24, 18.123], [3.099, 0.926, 11.172], [9.395, 2.312, 12.606], [5.946, 7.636, 16.496], [10.415, 2.374, 17.922], [6.383, 5.791, 15.043], [5.382, 2.75, 17.066], [2.379, 9.579, 19.609], [1.729, 1.77, 16.436], [9.276, 4.233, 20.203], [9.261, 4.858, 16.962], [4.817, 8.394, 16.654], [5.156, 5.294, 17.6], [2.525, 8.463, 13.896], [1.424, 1.581, 12.964], [2.146, 5.248, 18.84], [6.922, 6.857, 15.819], [0.6, 1.46, 17.056], [1.651, 7.524, 14.546], [8.776, 7.023, 19.687], [3.951, 4.721, 21.733], [3.833, 0.728, 17.554]]}, "structure_after_r2SCAN": {"cell_angstrom": [10.5, 10.5, 31.0], "elements": "O Si O O O O O O O O O O O Si Si Si O O Si Si O O O O Si Si O Si Si O Si O Si O O O O Si O Si Si O O O Si O O O O O Si O O O O O O O Si O Si O Si O O Si Si Si Si O O O O Hf O O O Hf O O O Hf O O Hf O O Hf Hf O O Hf O O O O Hf O O O O Hf Hf O Hf O Hf Hf O Hf O O O Hf O O Hf O O Hf O O O Hf Hf O Hf O O O O Hf Hf O O Hf O O O O O Hf O O Ba O O O B Ba Ba O O O O O O O O Ba B Ba O O B B B B O O Ba", "tags": "100110001110111100110010000011100110110001111101011010011110000111001100121121222111221122211111122121222221211212221121221121112212211221112221111111111111111111111111111", "positions_angstrom": [[7.489, 9.164, 12.231], [8.002, 7.991, 6.323], [7.133, 3.147, 7.694], [7.89, 6.57, 9.781], [1.201, 6.436, 11.003], [8.863, 3.274, 5.786], [6.727, 7.056, 5.936], [1.797, 2.548, 8.773], [9.63, 7.643, 12.288], [3.172, 5.318, 14.976], [4.748, 4.626, 12.997], [3.029, 1.208, 6.859], [9.863, 10.34, 12.234], [6.172, 10.092, 12.123], [8.858, 3.907, 13.008], [4.456, 5.727, 14.142], [7.755, 9.486, 5.661], [6.931, 1.698, 5.437], [4.604, 4.46, 11.416], [3.954, 8.568, 13.802], [6.109, 5.636, 8.069], [7.339, 0.576, 7.797], [0.601, 4.304, 9.85], [2.779, 5.827, 8.675], [5.842, 5.8, 6.482], [6.678, 1.872, 8.564], [9.803, 2.257, 8.242], [6.895, 0.259, 6.239], [4.563, 9.001, 9.823], [1.051, 6.709, 13.643], [0.2, 6.427, 12.315], [10.271, 7.116, 8.454], [10.006, 3.238, 6.923], [3.283, 8.898, 10.713], [5.089, 2.905, 11.21], [5.298, 10.439, 6.241], [5.632, 5.393, 10.613], [6.64, 2.463, 11.522], [10.113, 4.796, 7.369], [2.876, 5.554, 7.075], [8.895, 7.682, 9.112], [7.224, 2.05, 10.061], [7.454, 3.704, 12.157], [5.591, 10.086, 10.602], [9.051, 9.037, 11.752], [8.816, -0.246, 16.404], [8.03, 8.326, 7.908], [3.069, 4.546, 10.902], [1.516, 6.285, 6.49], [4.924, 9.703, 13.112], [0.03, 1.326, 12.286], [4.183, 9.732, 8.407], [6.57, 1.142, 12.456], [0.881, 2.665, 6.274], [4.234, 6.1, 6.351], [9.176, 8.893, 10.138], [0.86, 8.36, 15.43], [4.48, 7.13, 13.296], [1.906, 5.324, 10.049], [3.01, 3.944, 6.881], [10.464, 6.344, 7.03], [6.355, 4.455, 5.667], [4.367, 0.51, 7.444], [9.884, 5.011, 12.339], [0.252, 1.71, 10.669], [6.29, 6.348, 9.501], [2.219, 2.569, 7.193], [7.271, 3.165, 6.081], [0.346, 2.738, 9.46], [5.489, 7.732, 9.486], [9.401, 7.14, 6.024], [5.075, 1.674, 8.347], [7.569, 0.989, 19.51], [7.701, 9.235, 24.621], [7.264, 9.076, 18.711], [-1.02, 9.163, 20.856], [4.201, 7.771, 23.228], [5.931, 2.446, 19.855], [0.701, -0.006, 23.041], [0.702, 2.52, 23.229], [5.952, 0.028, 24.997], [5.931, 7.688, 19.542], [5.509, 0.256, 16.687], [0.143, 3.599, 20.144], [5.95, 6.653, 23.517], [2.449, 5.279, 24.988], [4.266, 8.938, 19.324], [2.427, 2.499, 19.773], [0.702, 9.236, 24.622], [2.452, 8.087, 25.048], [7.699, -0.011, 23.038], [4.214, -0.239, 20.912], [6.048, 9.077, 21.092], [4.129, 1.187, 19.49], [0.794, 1.144, 19.288], [5.97, 6.478, 21.351], [7.27, 0.225, 17.613], [2.451, 0.029, 24.992], [0.701, 7.769, 23.23], [7.587, 6.845, 16.295], [4.202, 5.245, 23.036], [0.795, 5.261, 20.96], [2.451, 1.404, 23.522], [7.701, 2.514, 23.232], [4.201, 3.988, 24.618], [5.948, 2.839, 25.047], [2.45, 6.655, 23.519], [-1.044, 2.155, 19.561], [5.95, 8.087, 25.044], [2.596, 7.74, 19.478], [2.396, 1.164, 21.374], [-1.048, 2.836, 25.047], [5.97, 3.958, 21.214], [4.202, 9.238, 24.621], [7.703, 7.766, 23.229], [-1.052, 5.277, 24.997], [7.785, -0.394, 20.993], [1.228, 5.956, 18.985], [7.704, 5.238, 23.036], [0.759, -0.367, 20.75], [0.695, 5.243, 23.038], [2.452, 2.838, 25.047], [2.453, 6.505, 21.3], [7.617, 5.217, 20.817], [-1.049, 6.649, 23.522], [1.842, 3.789, 18.086], [4.222, 5.06, 20.946], [4.159, 8.631, 15.422], [-1.048, 8.086, 25.049], [5.95, 5.28, 24.989], [3.035, 7.748, 17.358], [0.701, 3.987, 24.62], [5.95, 1.401, 23.523], [-1.052, 6.054, 21.312], [4.248, 3.613, 19.487], [-1.048, 1.401, 23.521], [4.201, 2.521, 23.227], [2.496, 9.111, 21.105], [4.279, 6.338, 19.383], [-1.091, 1.198, 21.337], [4.204, -0.005, 23.04], [7.701, 3.986, 24.621], [-1.051, 0.026, 24.993], [5.898, 1.151, 21.416], [1.091, 3.532, 15.051], [6.064, 2.272, 17.694], [-0.125, 4.908, 17.277], [8.778, 4.185, 14.572], [5.044, 1.546, 16.947], [-0.829, 7.683, 17.412], [3.025, 0.86, 11.168], [9.482, 2.402, 12.832], [5.383, 7.368, 16.997], [8.957, 1.769, 17.526], [5.744, 5.828, 15.192], [3.89, 2.072, 16.56], [1.063, 8.947, 19.02], [0.211, 1.257, 15.956], [7.9, 3.547, 19.631], [7.936, 4.3, 16.813], [4.143, 7.907, 16.613], [4.126, 4.696, 17.238], [2.367, 8.742, 13.59], [1.431, 1.465, 13.006], [0.936, 4.85, 18.089], [6.315, 6.768, 16.102], [-0.911, 0.919, 16.556], [1.378, 7.932, 14.287], [7.32, 6.231, 19.155], [2.455, 3.964, 21.162], [2.204, -0.21, 16.646]]}, "run_times": ["melt and quench of 2 cells with the learned potential PET-MAD, 64 runs (171 atoms): 2,115 to 7,243 s each on 4 vCPUs (AMD EPYC, Intel Xeon).", "r²SCAN relaxation, 126 runs (171 atoms): 145 to 894 s each on 16 vCPUs (AMD EPYC, Intel Xeon).", "HSE06 single point, 4 runs (171 atoms): 556 to 896 s each on 16 vCPUs (AMD EPYC, Intel Xeon)."]}